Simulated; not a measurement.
{"formula": "Cu2Zn3(AsO4)4", "space_group": "P1", "property": "refractive index and optical absorption", "method": {"name": "r²SCAN by independent particles, moved to HSE06's gap, without excitons, local fields, phonons or spin–orbit coupling", "program": "dft"}, "notes": ["The onsets share the error of HSE06's gap. In our one test on a compound with trivalent Cu, Ag or Au, the mixed-valent AgO, HSE06's gap was a few tenths of an eV narrower than the measured one, though it often overstates other metals' gaps between d levels.", "Coordinates of k are in the reciprocal axes of the conventional cell.", "The remaining notes are on the crystal's structure and ground state.", "The gap of an oxide of Zn, Cd, In or tetravalent Sn in r²SCAN is often half the real one."], "caution": "Some of these results are doubtful; see the notes after them.", "structure": {"cell": {"a": 5.305, "b": 6.887, "c": 9.246, "alpha": 81.32, "beta": 79.68, "gamma": 69.6}, "sites": [["Cu", "1a", 0, 0, 0], ["Cu", "1a", 0.5194, -0.0023, 0.5129], ["Zn", "1a", 0.3638, 0.35, 0.8597], ["Zn", "1a", 0.6333, 0.6845, 0.1657], ["Zn", "1a", 0.903, 0.3098, 0.3748], ["As", "1a", 0.076, 0.7764, 0.3211], ["As", "1a", 0.4952, 0.2261, 0.1888], ["As", "1a", 0.5462, 0.783, 0.8317], ["As", "1a", 0.9852, 0.2222, 0.6898], ["O", "1a", 0.1451, 0.3842, 0.7069], ["O", "1a", 0.2003, 0.9958, 0.6166], ["O", "1a", 0.2041, 0.8558, 0.1428], ["O", "1a", 0.2671, 0.3488, 0.0769], ["O", "1a", 0.3784, 0.6871, 0.3775], ["O", "1a", 0.3238, 0.1682, 0.358], ["O", "1a", 0.3104, 0.0201, 0.8887], ["O", "1a", 0.3743, 0.63, 0.8196], ["O", "1a", 0.7015, 0.3597, 0.2039], ["O", "1a", 0.6935, 0.99, 0.1273], ["O", "1a", 0.7052, 0.8612, 0.6652], ["O", "1a", 0.7473, 0.3276, 0.5777], ["O", "1a", 0.7704, 0.6897, 0.9526], ["O", "1a", 0.7965, 0.1612, 0.854], ["O", "1a", 0.8488, -0.0069, 0.3978], ["O", "1a", 0.9184, 0.6073, 0.3087]], "relaxed_in": "r²SCAN", "starting_structure": "a calculated one from the Materials Project"}, "values": {"refractive_index_at_long_wavelengths": 2.11, "electronic_permittivity": 4.45, "refractive_index_at_589_nm": 2.56, "refractive_index_at_589_nm_by_polarisation": {"at 20° from b": 1.92, "nearly perpendicular to the bc plane": 2.44, "at 30° from c": 3.17}, "birefringence_at_long_wavelengths": 0.555, "birefringence_at_589_nm": 1.255, "abbe_number": null, "onset_of_direct_absorption_at_1_per_μm_eV": 2.13, "onset_above_band_gap_eV": 0.04, "onset_of_direct_absorption_at_10_per_μm_eV": 2.32, "direct_absorption_at_589_nm_per_μm": 0, "efficiency_of_an_ideal_solar_cell_0.5_μm_thick_by_direct_absorption_percent": 19.5}, "ground_state": {"method": "r²SCAN", "program": "dft", "energy_above_hull_meV_per_atom": 90, "magnetic_order": "none"}, "notes_on_the_results": {"notes": ["The shift to HSE06's gap, of 1.22 eV, is probably set by d or f levels. It would then be false for the other transitions, and this spectrum far from the real one.", "Every transition is moved up by 1.22 eV, which makes the least direct gap 2.13 eV, as in HSE06. The band gap in HSE06 is 2.09 eV, and without phonons nothing is absorbed between the two.", "The transition across r²SCAN's least direct gap, at the zone-boundary point k = (0.5, 0, 0), is weak: its Kane energy 2|p|²/m is 0.02 eV, as a mean over polarisations. No transition at that point up to 3.0 eV higher has a mean Kane energy of 1 eV.", "Some polarisation reaches 1 per μm at 2.13 eV, and at 2.26 eV all of them do, a spread of 0.13 eV. The first polarisation lies at 31° from c and the last at 26° from b, 88° apart.", "Up to 9 eV, the mean ε₂, smoothed by 0.1 eV, has peaks of 4.1 at 3.0 eV, 2.4 at 4.0 eV and 2.0 at 7.5 eV.", "The mean index rises by 0.1891 from 656 to 486 nm, for an Abbe number of 8.3, which doesn't count, since the crystal absorbs at or near those wavelengths.", "Sunlight (AM1.5G) offers 12.7 mA/cm² above the band gap of 2.09 eV, of which a film 500 nm thick on a mirror, with no reflection at its front, absorbs 11.8. With only the radiative loss of a perfect absorber with that gap, a film's efficiency would be 19.5%. That is as uncertain as the absorption near the edge.", "The shift exceeds the gap that it corrects, so the strength of the absorption near the edge is uncertain. Local fields, which are strong in a molecule or a molecular ion, would lower the index most along its bonds, and can halve the birefringence.", "If this gap lies between the filled and the empty d levels of Cu, HSE06 may overstate it, since in pyrite it sets such levels over 1 eV farther apart than GW does (Zhang and Jiang, 2021, Front. Chem. 9, 747972). The onsets would then be too high, and the index too low.", "In hindsight, the test on AgO probably shows no error of HSE06's.", "The remaining notes are on the crystal's structure and ground state.", "The crystal's relaxation moved far from the starting structure."], "on_the_method": {"known_error": "In our test on pyrite, in which so large a shift was set by d levels, this method put the edge of absorption over 1 eV too high."}}, "run_times": {"this_property": ["HSE06 single point with band energies (25 atoms, 60 k-points, bands at 8 k-points): 1.9 min on 32 vCPUs (Intel Xeon).", "r²SCAN single point with independent-particle optics (25 atoms, 120 k-points, 185 bands, k·p interpolation between the k-points): 2.7 min on 16 vCPUs (Intel Xeon).", "r²SCAN single point with independent-particle optics (25 atoms, 120 k-points, 1 k-point for the optics, 32 empty bands): 43 s on 16 vCPUs (AMD EPYC).", "Together these used 2.0 vCPU-hours."]}}